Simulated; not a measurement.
{"formula": "Pd4Pt5", "space_group": "Immm", "property": "electric field gradients and quadrupole couplings", "method": {"name": "r²SCAN", "program": "dft", "known_error": "In our tests on 74 crystals, none a known magnet or with a U, 83 quadrupole couplings lay typically 10% from the measured ones, but small ones can be far off, and in four salts with nearly degenerate d orbitals Fe's Mössbauer splittings were mostly 1.6 to 3 times too large."}, "notes": ["Spin–orbit coupling is left out, which can move the gradients at and beside Pt. In our tests it moved some heavy elements' by next to nothing, and Bi's in Bi₂Se₃ by over half.", "The gradients are those of the magnetic state, whose order, uneven filling of the orbitals or slight distortion can give a site a gradient or an asymmetry that the structure's symmetry forbids."], "caution": "Some of these results are doubtful; see the notes after them.", "structure": {"cell": {"a": 2.766, "b": 8.345, "c": 11.771}, "sites": [["Pd", "4g", 0, 0.3348, 0], ["Pd", "4i", 0, 0, 0.3347], ["Pt", "2a", 0, 0, 0], ["Pt", "8l", 0, 0.3322, 0.3328]], "relaxed_in": "r²SCAN", "starting_structure": "a calculated one from the Alexandria database"}, "values": {"sites": null}, "ground_state": {"method": "r²SCAN", "program": "dft", "energy_above_hull_meV_per_atom": 12, "magnetic_order": "ferromagnetic", "kind_of_order_is_decided_in_this_method": false}, "notes_on_the_results": {"notes": ["The gradients are for atoms at rest. Vzz is the tensor's principal value of largest size, in 10²¹ V/m², and η its asymmetry. A site's number counts its element's sites in the structure's order. None is given as a value, since a gradient at Pt didn't settle.", "The gradient at Pt1 didn't settle, since its Vzz of about +0.25 changes by 0.89 on a coarser mesh of k-points.", "The gradient at Pt2 didn't settle, since its Vzz of about −0.26 changes by 0.89 on a coarser mesh of k-points.", "Vzz at other sites: Pd1 +0.35, Pd2 +0.71. Vzz at Pd is unsure, since it changes much with the k-points.", "At another element's site that isn't called unsure, a coarser mesh of k-points may change the gradient by up to a quarter, or by 0.04 × 10²¹ V/m² where it is small.", "The remaining notes are on the crystal's structure and ground state.", "The magnetic order is undecided, since the lowest states are too close to rank with confidence. DFT often gives a metal weak moments that the real one lacks, so this one's may not be real.", "Spin–orbit coupling takes the ground state's largest spin moment from 0.30 to 0.12 μB."]}, "run_times": {"this_property": ["r²SCAN single point with electric field gradients (18 atoms, 768 k-points, spin-polarised, 800 eV cutoff): 3.6 min on 32 vCPUs (AMD EPYC).", "r²SCAN single point with electric field gradients (18 atoms, 324 k-points, spin-polarised, 800 eV cutoff): 3.2 min on 16 vCPUs (AMD EPYC).", "Together these used 2.8 vCPU-hours."]}}